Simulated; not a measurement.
{"material": "TiTe on AlGaSb₂(001)", "family": "metallic compounds on III–V and II–VI semiconductors", "design": {"semiconductor": "AlGaSb2", "face": "(001)", "contact": "TiTe"}, "name": "TiTe on AlGaSb₂(001)", "semiconductor": "AlGaSb2", "semiconductor_face": "(001)", "contact": "TiTe", "contact_structure": "relaxed from COD 1539681", "contact_space_group": "P6_3/mmc", "spin": "none, so any magnetic order is left out", "terminating_element": null, "segregated_element": null, "method": "Periodic cells of alternating semiconductor and contact, each with two interfaces and its own orientation of the contact, which takes the strain. The learned potential PET-MAD chose each cell's endings and arrangement. Our DFT code then relaxed all but the semiconductor's middle in r²SCAN (with that build's own PAW datasets, at 480 eV). That build's own runs of the bulk crystals set its energies and levels against tables of the crystals' lattices, energies of formation and HSE06 band edges. Those tables and the comparison with measurements were made beforehand, with older builds of our DFT code. A barrier joins r²SCAN's Fermi level to the bulk's HSE06 band edges through the electrostatic potential in that middle, with spin–orbit coupling in the valence edge. It and the interface energy are means of the cell's two interfaces. The interface energy is against the bulk semiconductor and the strained contact, whose strain energy is the learned potential's, at the chemical potentials given, which are in the middle of any range that is left free, and against the pure element for any added atoms. That with no reservoir has each cell at the potentials that favour it least, of those that the two crystals allow with the difference between the two mixed elements held as given. A relaxation has settled once its forces are under 0.12 eV/Å and the next step promises under 0.03 eV, or once they are under 0.35 eV/Å and two steps have gained under 0.03 eV.", "check_against_measurements": {"summary": "This method failed its comparison with measurements on such contacts. Against 47 published barriers of cleanly laid contacts on III–V crystals, nearly all pure metals and two on an antimony-covered face, it was 0.30 eV off (root mean square), and 0.19 eV too low on average. The difference between two contacts on one crystal was 0.22 eV off, which is worse than the 0.17 eV of predicting none, though the difference between two semiconductors under one metal did beat that. These compounds, the ordered alloys and interface energies are unchecked. So these values are this method's, and aren't known to be a real contact's.", "properties": {}}, "notes": ["with one cell, the barrier is that of the arrangement found, and another search could give a different one", "every interface is clean and at 0 K; the search lets the outer 3 to 4 Å of each crystal mix, which for a reactive metal can take up most or all of the contact, as that may be only 11 Å thick", "the search is short and can miss the lowest arrangement, and the barriers have no image lowering or band bending", "the k-mesh is shifted to leave out the zone's centre, so states at a band's very edge aren't sampled; a negative barrier means that the Fermi level lies in the band, and its size is rough", "VASP supplied the band edges' small steps from the k-mesh to the true extrema, and the spin–orbit shift", "the two mixed elements' chemical potentials differ as the energies of formation of AlSb and GaSb do, or as nearly as the contact allows", "AlGaSb₂ is an ordered crystal, which stands for the alloy with equal parts", "a parent compound's calculated gap is 0.2 to 0.4 eV too narrow, so this crystal's is probably narrower than the real alloy's"], "caution": "Some of these results are doubtful; see the notes after them.", "electron_barrier_eV": 0.93, "hole_barrier_eV": -0.08, "hse06_band_gap_eV": 0.85, "interface_energy_J_per_m2": 0.37, "interface_energy_with_no_reservoir_J_per_m2": 0.89, "values_are": "means over the cells", "cells_without_a_result": 0, "barrier_standard_error_eV": 0.14, "barrier_standard_error_is": "from the 0.14 eV by which such a contact's cells usually scatter", "chemical_potentials_against_the_elements_eV": {"Al": -0.3, "Ga": -0.23, "Sb": -0.23, "Ti": -0.69, "Te": -0.69}, "cells": [{"contact_face": "(0001)", "contact_strains_percent": [-0.2, -4.0], "area_angstrom2": 57.0, "formula": "Al12Ga13Sb24Te30Ti25", "electron_barrier_eV": 0.93, "hole_barrier_eV": -0.08, "interface_energy_J_per_m2": 0.37, "rough_electron_barriers_at_the_semiconductors_upper_and_lower_faces_from_the_field_in_its_middle_eV": [0.99, 0.87], "k_mesh": [4, 4, 1], "largest_force_eV_per_angstrom": 0.043, "relaxation_settled": true, "thickest_mixed_layer_angstrom": 0.0, "contact_atoms": 55, "contact_atoms_over_3.6_angstrom_from_the_semiconductors": 51, "structure_from_the_learned_potential": {"lattice_angstrom": [[4.358, 4.358, 0.0], [-8.716, 4.358, 0.0], [-3.868, 2.256, 47.006]], "species": ["Ti", "Ti", "Ti", "Ti", "Ti", "Te", "Te", "Te", "Te", "Te", "Ga", "Ga", "Sb", "Sb", "Sb", "Al", "Al", "Al", "Sb", "Sb", "Sb", "Ga", "Ga", "Ga", "Sb", "Sb", "Sb", "Al", "Al", "Al", "Sb", "Sb", "Sb", "Ga", "Ga", "Ga", "Sb", "Sb", "Sb", "Al", "Al", "Al", "Sb", "Sb", "Sb", "Ga", "Ga", "Ga", "Sb", "Sb", "Sb", "Al", "Al", "Al", "Sb", "Sb", "Sb", "Ga", "Ga", "Te", "Te", "Te", "Te", "Te", "Ti", "Ti", "Ti", "Ti", "Ti", "Te", "Te", "Te", "Te", "Te", "Ti", "Ti", "Ti", "Ti", "Ti", "Te", "Te", "Te", "Te", "Te", "Ti", "Ti", "Ti", "Ti", "Ti", "Te", "Te", "Te", "Te", "Te", "Ti", "Ti", "Ti", "Ti", "Ti", "Te", "Te", "Te", "Te", "Te"], "cartesian_positions_angstrom": [[-3.263, 6.279, -17.713], [2.801, 4.522, -17.715], [-4.131, 2.778, -17.705], [-0.652, 3.665, -17.698], [-6.749, 5.386, -17.686], [-3.903, 8.287, -15.984], [-4.713, 4.794, -15.977], [-1.247, 5.676, -15.969], [1.348, 3.06, -15.962], [-2.115, 2.182, -15.958], [-4.41, 7.799, -13.235], [-4.307, 5.274, -13.223], [-1.93, 4.371, -12.466], [1.939, 4.35, -12.458], [-6.536, 4.355, -12.112], [-2.182, 2.184, -10.913], [2.083, 2.298, -10.753], [-2.08, 6.414, -10.752], [-4.356, 6.537, -9.275], [-0.074, 2.184, -9.211], [-4.283, 2.174, -9.208], [-4.36, 4.374, -7.716], [-0.001, -0.016, -7.718], [-0.0, 4.357, -7.694], [-6.537, 4.358, -6.152], [2.179, 4.358, -6.152], [-2.179, 4.358, -6.152], [-2.179, 6.537, -4.608], [-6.537, 6.537, -4.608], [-2.179, 2.179, -4.608], [-4.358, 2.179, -3.064], [-4.358, 6.537, -3.064], [0.0, 2.179, -3.064], [-4.358, 4.358, -1.532], [0.0, 0.0, -1.532], [0.0, 4.358, -1.532], [-6.537, 4.358, 0.0], [2.179, 4.358, 0.0], [-2.179, 4.358, 0.0], [-2.179, 6.537, 1.544], [-6.537, 6.537, 1.544], [-2.179, 2.179, 1.544], [-4.358, 2.179, 3.088], [-4.358, 6.537, 3.088], [0.0, 2.179, 3.088], [-4.358, 4.358, 4.62], [0.0, 0.0, 4.62], [0.0, 4.358, 4.62], [-6.537, 4.358, 6.152], [2.179, 4.358, 6.152], [-2.179, 4.358, 6.152], [-2.301, 6.579, 7.696], [-6.54, 6.536, 7.786], [-2.056, 2.136, 7.695], [0.002, 6.535, 9.055], [-4.367, 6.775, 9.376], [0.004, 1.945, 9.379], [-0.919, 4.305, 10.16], [-3.452, 4.412, 10.162], [-6.543, 6.493, 12.887], [-3.063, 7.389, 12.892], [-1.32, 1.269, 12.897], [-0.436, 4.734, 12.909], [-3.931, 3.926, 12.915], [-1.034, 6.773, 14.618], [-8.029, 5.03, 14.63], [1.579, 4.151, 14.637], [-4.53, 5.938, 14.646], [-1.923, 3.283, 14.646], [0.105, 2.693, 16.502], [-5.126, 7.932, 16.514], [-2.508, 5.312, 16.497], [-3.39, 1.819, 16.5], [-5.994, 4.439, 16.496], [-1.914, 3.296, 18.316], [1.57, 4.164, 18.322], [-4.526, 5.907, 18.319], [-1.04, 6.783, 18.317], [-8.006, 5.039, 18.323], [-1.313, 1.279, 20.14], [-6.54, 6.508, 20.145], [-3.928, 3.893, 20.142], [-0.444, 4.764, 20.141], [-3.056, 7.379, 20.142], [-1.912, 3.294, 21.971], [1.575, 4.169, 21.968], [-4.524, 5.909, 21.972], [-1.039, 6.779, 21.969], [-8.015, 5.038, 21.969], [0.105, 2.697, 23.791], [-5.126, 7.926, 23.793], [-2.508, 5.309, 23.792], [-3.381, 1.823, 23.792], [-5.997, 4.436, 23.789], [-1.912, 3.293, 25.62], [1.576, 4.168, 25.621], [-4.527, 5.902, 25.614], [-1.036, 6.78, 25.618], [-8.011, 5.042, 25.615], [-1.307, 1.284, 27.434], [-6.54, 6.506, 27.432], [-3.927, 3.888, 27.438], [-0.44, 4.761, 27.436], [-3.062, 7.378, 27.421]]}, "structure_relaxed_in_r2scan": {"lattice_angstrom": [[4.358, 4.358, 0.0], [-8.716, 4.358, 0.0], [-3.871, 2.269, 47.008]], "species": ["Ti", "Ti", "Ti", "Ti", "Ti", "Te", "Te", "Te", "Te", "Te", "Ga", "Ga", "Sb", "Sb", "Sb", "Al", "Al", "Al", "Sb", "Sb", "Sb", "Ga", "Ga", "Ga", "Sb", "Sb", "Sb", "Al", "Al", "Al", "Sb", "Sb", "Sb", "Ga", "Ga", "Ga", "Sb", "Sb", "Sb", "Al", "Al", "Al", "Sb", "Sb", "Sb", "Ga", "Ga", "Ga", "Sb", "Sb", "Sb", "Al", "Al", "Al", "Sb", "Sb", "Sb", "Ga", "Ga", "Te", "Te", "Te", "Te", "Te", "Ti", "Ti", "Ti", "Ti", "Ti", "Te", "Te", "Te", "Te", "Te", "Ti", "Ti", "Ti", "Ti", "Ti", "Te", "Te", "Te", "Te", "Te", "Ti", "Ti", "Ti", "Ti", "Ti", "Te", "Te", "Te", "Te", "Te", "Ti", "Ti", "Ti", "Ti", "Ti", "Te", "Te", "Te", "Te", "Te"], "cartesian_positions_angstrom": [[-3.243, 6.266, -17.714], [2.804, 4.52, -17.713], [-4.104, 2.775, -17.706], [-0.651, 3.654, -17.693], [-6.76, 5.365, -17.696], [-3.896, 8.272, -15.981], [-4.714, 4.793, -15.982], [-1.232, 5.671, -15.975], [1.363, 3.044, -15.972], [-2.107, 2.173, -15.949], [-4.423, 7.794, -13.282], [-4.302, 5.292, -13.27], [-1.952, 4.371, -12.414], [1.944, 4.353, -12.428], [-6.541, 4.356, -12.178], [-2.189, 2.178, -10.876], [2.093, 2.265, -10.752], [-2.093, 6.459, -10.74], [-4.361, 6.54, -9.253], [-0.06, 2.173, -9.205], [-4.301, 2.185, -9.194], [-4.36, 4.378, -7.695], [0.0, -0.015, -7.696], [-0.001, 4.355, -7.685], [-6.537, 4.358, -6.152], [2.179, 4.358, -6.152], [-2.179, 4.358, -6.152], [-2.179, 6.537, -4.608], [-6.537, 6.537, -4.608], [-2.179, 2.179, -4.608], [-4.358, 2.179, -3.064], [-4.358, 6.537, -3.064], [0.0, 2.179, -3.064], [-4.358, 4.358, -1.532], [0.0, 0.0, -1.532], [0.0, 4.358, -1.532], [-6.537, 4.358, 0.0], [2.179, 4.358, 0.0], [-2.179, 4.358, 0.0], [-2.179, 6.537, 1.544], [-6.537, 6.537, 1.544], [-2.179, 2.179, 1.544], [-4.358, 2.179, 3.088], [-4.358, 6.537, 3.088], [0.0, 2.179, 3.088], [-4.358, 4.358, 4.62], [0.0, 0.0, 4.62], [0.0, 4.358, 4.62], [-6.537, 4.358, 6.152], [2.179, 4.358, 6.152], [-2.179, 4.358, 6.152], [-2.275, 6.58, 7.687], [-6.54, 6.541, 7.763], [-2.093, 2.137, 7.685], [-0.004, 6.542, 9.115], [-4.368, 6.785, 9.357], [-0.002, 1.942, 9.352], [-0.924, 4.3, 10.188], [-3.444, 4.432, 10.202], [-6.537, 6.487, 12.876], [-3.052, 7.371, 12.894], [-1.322, 1.256, 12.908], [-0.444, 4.733, 12.913], [-3.92, 3.915, 12.912], [-1.023, 6.782, 14.623], [-8.019, 5.027, 14.617], [1.572, 4.128, 14.636], [-4.534, 5.939, 14.64], [-1.915, 3.272, 14.649], [0.114, 2.691, 16.513], [-5.117, 7.931, 16.516], [-2.506, 5.307, 16.506], [-3.388, 1.816, 16.504], [-5.991, 4.443, 16.509], [-1.91, 3.288, 18.309], [1.584, 4.17, 18.315], [-4.521, 5.911, 18.311], [-1.031, 6.785, 18.305], [-8.0, 5.039, 18.32], [-1.31, 1.277, 20.148], [-6.536, 6.508, 20.149], [-3.925, 3.889, 20.145], [-0.441, 4.761, 20.142], [-3.051, 7.377, 20.15], [-1.908, 3.294, 21.968], [1.573, 4.168, 21.967], [-4.523, 5.904, 21.968], [-1.035, 6.776, 21.969], [-8.011, 5.043, 21.968], [0.108, 2.699, 23.792], [-5.124, 7.927, 23.785], [-2.508, 5.308, 23.79], [-3.379, 1.825, 23.793], [-5.996, 4.436, 23.788], [-1.913, 3.29, 25.633], [1.582, 4.165, 25.628], [-4.53, 5.906, 25.618], [-1.044, 6.775, 25.627], [-8.015, 5.034, 25.621], [-1.304, 1.285, 27.432], [-6.538, 6.505, 27.424], [-3.932, 3.888, 27.427], [-0.436, 4.761, 27.434], [-3.061, 7.376, 27.422]]}}], "notes_on_the_results": {"notes": ["at hole barriers under −0.03 eV the Fermi level is inside r²SCAN's own valence band, whose holes may hold the barrier up", "the search could add or remove atoms at the chemical potentials given, as if from a reservoir, and the interface energy includes what that gained; had the two crystals been their only source, with pure elements left over or the alloy's proportions shifted, the same cells would give 0.89 J/m², or less if those elements reacted in turn", "along (001) this ordered alloy is a stack of pure planes, and the search tried only three of each face's four endings, so which parent compound's layer meets the contact, and a surplus of up to a plane, may come from that limit or from only a slight preference"]}, "run_times": ["structure search with the learned potential PET-MAD (104 atoms): 556 s on 16 vCPUs (AMD EPYC).", "r²SCAN relaxation of a contact's cell in our DFT code (104 atoms): 68 s on 16 vCPUs (AMD EPYC).", "r²SCAN single point of a contact's cell in our DFT code (104 atoms): 42 s on 32 vCPUs (AMD EPYC).", "r²SCAN single point of the bulk semiconductor in our DFT code (4 atoms): 7 s on 16 vCPUs (Intel Xeon).", "r²SCAN single points of the bulk references in our DFT code, 4 runs (2 to 4 atoms): 5 to 18 s each on 8 vCPUs (AMD EPYC, Intel Xeon).", "r²SCAN single points of the bulk references in our DFT code, 3 runs (1 to 3 atoms): 5 to 6 s each on 16 vCPUs (AMD EPYC)."]}